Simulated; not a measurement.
{"formula": "Sr2CuO2(CO3)", "space_group": "I4/m", "property": "surface energy and band edges", "of": {"face": "(1 1 2)", "terminations": ["O, with O at 0.45 Å, C at 0.75 Å, half a plane of Cu at 0.83 Å and O at 1.77 Å beneath it as cut", "O, with O at 0.45 Å, C at 0.75 Å, half a plane of Cu at 0.83 Å and Sr2O3 at 1.84 Å beneath it as cut"]}, "method": {"name": "r²SCAN on a slab", "program": "dft"}, "notes": ["The cut isn't flat, but goes round some atoms.", "The cut breaks 19.5 Sr–O (2.50 to 2.90 Å) and 3.9 Cu–O (1.95 Å) bonds per nm², besides 3.9 Cu–O (2.71 Å) contacts, for the two new faces together.", "The slab's two sides differ, so its energy and stress are their means, and any pair of numbers is in the order of the terminations.", "The slab is bare and stoichiometric. A learned potential (PET-OMat) chose its cut and starting positions, from which r²SCAN relaxed it, with its middle held.", "The remaining notes are on the crystal's structure and ground state.", "r²SCAN can choose the wrong magnetic order, or give one to a crystal that really has none."], "caution": "Some of these results are doubtful; see the notes after them.", "structure": {"cell": {"a": 7.788, "c": 15.051}, "sites": [["Sr", "4e", 0, 0, 0.1284], ["Sr", "4e", 0, 0, 0.3518], ["Sr", "8g", 0, 0.5, 0.1356], ["Cu", "8f", 0.25, 0.25, 0.25], ["C", "8h", 0.2447, 0.2642, 0], ["O", "8h", 0.0783, 0.266, 0], ["O", "16i", 0.0001, 0.2499, 0.2397], ["O", "16i", 0.1744, 0.2367, 0.4258]], "relaxed_in": "r²SCAN", "starting_structure": "a calculated one from the Materials Project", "slab": {"atoms": 108, "thickness_A": 13.3, "surface_cell": {"a": 9.33, "b": 11.01, "gamma": 90.0}}}, "values": {"mean_surface_energy_J_per_m2": null, "ionisation_energy_eV": null, "electron_affinity_eV": null}, "ground_state": {"method": "r²SCAN", "program": "dft", "energy_above_hull_meV_per_atom": 23, "magnetic_order": "antiferromagnetic"}, "notes_on_the_results": {"notes": ["More than 3.5 Å below the face, neighbouring atoms move 2.2 Å against each other as the slab relaxes, so it may no longer be a piece of this crystal. So its figures are unreliable, and none is given as a value.", "The remaining notes are on the crystal's structure and ground state.", "The crystal's relaxation began in space group I-4 with 36 atoms in the primitive cell, and ended within 0.03 Å of the higher symmetry of space group I4/m.", "Without a U, the gap in r²SCAN of a compound with moments on an open d shell can be several times too narrow."], "on_the_method": {"known_error": "None applies, since it gives no value."}}, "run_times": {"this_property": ["The learned potential PET-OMat, first guess at the structure, which DFT may not use (36 atoms): 14 s on 4 vCPUs (AMD EPYC).", "The learned potential PET-OMat, screening and relaxations of candidate slabs, 5 runs: from 9 s (at most 96 atoms) to 18 min (at most 200 atoms, 11 faces) on 16 vCPUs (Intel Xeon), summing to 33 min.", "r²SCAN relaxation in a fixed cell, 9 runs (spin-polarised, cell with vacuum): from 2.2 min (72 atoms, 9 k-points, 6 steps) to 13 min (108 atoms, 6 k-points, 20 steps) on 16 vCPUs (AMD EPYC), summing to 52 min.", "r²SCAN single point, 19 runs (spin-polarised): from 56 s (72 atoms, 6 k-points, cell with vacuum) to 15 min (180 atoms, 12 k-points, cell with vacuum) on 16 vCPUs (AMD EPYC), summing to 78 min.", "r²SCAN single point, 3 runs (180 atoms, spin-polarised, cell with vacuum): from 7.8 min (12 k-points) to 18 min (30 k-points) on 32 vCPUs, summing to 39 min.", "r²SCAN single point with band energies, 6 runs (spin-polarised): from 16 s (36 atoms, 16 k-points, bands at 1 k-point) to 20 min (180 atoms, 12 k-points, bands at 14 k-points, cell with vacuum) on 16 vCPUs, summing to 53 min.", "HSE06 single point with band energies (36 atoms, 16 k-points, bands at 1 k-point, spin-polarised): 2.0 min on 16 vCPUs (AMD EPYC).", "HSE06 single point, 3 runs (72 atoms, spin-polarised, cell with vacuum): from 6.8 min (6 k-points) to 10 min (9 k-points) on 16 vCPUs (AMD EPYC), summing to 26 min.", "Together these used 86 vCPU-hours.", "These runs were for 5 cuts of its faces together."]}}